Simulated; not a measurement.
{"formula": "MnFeNb4O12", "space_group": "P2_1", "property": "Bader charges", "method": {"name": "r²SCAN+U (U = 1.7 eV on Mn and 2.5 eV on Fe), with Bader's analysis of the density", "program": "our DFT code", "known_error": "In our tests on over 100 crystals, our DFT code's and VASP's mean charges of an element differed by 0.01 e in the median, and by about 0.3 e at most, in perchlorates, where our DFT code's match a calculation with all the electrons."}, "notes": ["Sites are numbered by element in the order of the structure's list, and are given only where an element's atoms differ by 0.05 e or more.", "A Bader charge is not an oxidation state: in a salt it's usually smaller, and in an alloy it also counts how the atoms share the space.", "Our own script averages the atoms' charges, and gives any maximum of the density on a bond between two like atoms of a non-metal or metalloid to those atoms.", "The remaining notes are on the crystal's structure and ground state.", "In our tests on oxides, the gap in r²SCAN with a U missed measured ones by 0.5 eV on average, and was about as often too wide as too narrow.", "r²SCAN+U can choose the wrong magnetic order, or give one to a crystal that really has none.", "With a U, an order of the d orbitals can distort a crystal far more than it really does."], "caution": "The crystal's structure or ground state is in some doubt; see the notes after the results.", "structure": {"cell": {"a": 5.064, "b": 14.393, "c": 5.772, "beta": 90.2}, "sites": [["Mn", "2a", 0.2483, 0, 0.4212], ["Fe", "2a", 0.2525, 0.5008, 0.921], ["Nb", "2a", 0.2476, 0.3386, 0.4357], ["Nb", "2a", 0.249, 0.1616, 0.9341], ["Nb", "2a", 0.2514, 0.8384, 0.9289], ["Nb", "2a", 0.2526, 0.6614, 0.4294], ["O", "2a", 0.0684, 0.0983, 0.6502], ["O", "2a", 0.0689, 0.402, 0.1545], ["O", "2a", 0.079, 0.7447, 0.12], ["O", "2a", 0.0797, 0.7556, 0.6191], ["O", "2a", 0.095, 0.081, 0.1303], ["O", "2a", 0.1035, 0.419, 0.6416], ["O", "2a", 0.4021, 0.5815, 0.6315], ["O", "2a", 0.4048, 0.918, 0.1291], ["O", "2a", 0.4198, 0.2437, 0.6271], ["O", "2a", 0.4205, 0.2548, 0.1272], ["O", "2a", 0.4284, 0.5968, 0.1446], ["O", "2a", 0.4317, 0.9009, 0.6448]], "relaxed_in": "r²SCAN+U (U = 1.7 eV on Mn and 2.5 eV on Fe)", "starting_structure": "a calculated one from the Materials Project"}, "values": {"mean_charges_e": {"Mn": 1.63, "Fe": 1.56, "Nb": 2.84, "O": -1.21}, "charges_of_unlike_sites_e": {"O1": -1.23, "O2": -1.21, "O3": -1.25, "O4": -1.25, "O5": -1.16, "O6": -1.18, "O7": -1.16, "O8": -1.16, "O9": -1.26, "O10": -1.25, "O11": -1.23, "O12": -1.23}, "mean_basin_volumes_Å3": {"Mn": 9.6, "Fe": 9.5, "Nb": 9.3, "O": 12.8}}, "ground_state": {"method": "r²SCAN+U", "program": "our DFT code", "energy_above_hull_meV_per_atom": 1, "magnetic_order": "antiferromagnetic"}, "notes_on_the_results": {"notes": ["The remaining notes are on the crystal's structure and ground state.", "The crystal's structure is within 0.1 Å of space group P2_12_12.", "The crystal's relaxation began in space group P2_12_12 with 36 atoms in the primitive cell, and didn't keep that symmetry."]}, "run_times": {"this_property": ["Our DFT code, r²SCAN+U single point with Bader charges (72 atoms, 48 k-points, spin-polarised): 8.3 min on 16 vCPUs (AMD EPYC)."]}}